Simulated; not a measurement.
{"formula": "Ba12Pd5In", "space_group": "Immm", "property": "magnetic ground state among collinear orders", "method": {"name": "r²SCAN", "program": "dft", "known_error": "On metals with no moment on V to Ni or in an f shell in our tests, it told rightly whether a magnet has a net moment or is an antiferromagnet in 4 of 7, gave moments to 7 of 18 that have no magnetic order, and made weak magnets' moments several times too large. Its competing phases and elements may have used any of our builds. Put on one zero, their energies agreed within 0.13 meV per atom in nine of ten, but about one magnetic run in fifty ended in another state."}, "notes": ["The moments are spins alone, and a site's is that within a sphere whose radius is about 0.4 of its atom's shortest bond.", "A label such as Ba1 counts that element's sites, in the structure's order.", "The polarisation is averaged over about 0.1 eV.", "r²SCAN can give a metal moments that are too large, or that the real one lacks, and can choose the wrong order."], "caution": "Some of these results are doubtful; see the notes after them.", "values": {"magnetic_order": "ferromagnetic", "kind_of_order_is_decided_in_this_method": true, "net_moment_μB_per_formula_unit": 1.51, "magnetisation_T": 0.024, "site_moments_μB": {"Ba1": [0.05, 0.0], "Ba2": [0.04, 0.0], "Ba3": [0.05, -0.05], "In": [0.16, 0.02]}, "spin_polarisation_at_fermi_level_percent": 5, "list_of_orders": [{"order": "parallel spins (0.1 μB on In)", "energy_meV_per_magnetic_atom": -32}, {"order": "parallel spins", "energy_meV_per_magnetic_atom": 0}, {"order": "no moments", "energy_meV_per_magnetic_atom": 261}]}, "structure": {"cell": {"a": 11.035, "b": 11.407, "c": 11.704}, "sites": [["Ba", "8l", 0, 0.1818, 0.1979], ["Ba", "8m", 0.3115, 0, 0.3271], ["Ba", "8n", 0.3099, 0.1834, 0], ["Pd", "2a", 0, 0, 0], ["Pd", "4g", 0, 0.3745, 0], ["Pd", "4j", 0.5, 0, 0.1191], ["In", "2c", 0.5, 0.5, 0]], "relaxed_in": "r²SCAN", "starting_structure": "a calculated one from the Alexandria database"}, "ground_state": {"method": "r²SCAN", "program": "dft", "energy_above_hull_meV_per_atom": 44}, "notes_on_the_results": {"notes": ["By their coarse meshes of k-points, the list's energies can be several meV off.", "This is the lowest state found from four collinear starts. The list's distances and energies, per magnetic atom, are from rougher runs with fewer k-points, on the structure relaxed from parallel spins. With the two compared states relaxed and with the full k-points, the best other state lies 312 meV per magnetic atom higher. Most of the moment lies outside the spheres of the atoms that count as magnetic, so these energies aren't couplings between those atoms' spins. The atoms that count as magnetic here are half of the In.", "In its magnetic order, a distortion shifts atoms by up to 0.03 Å, which is averaged out in the structure that is given."]}}